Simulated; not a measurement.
{"material": "Cmcm TiSi₂(010) on P6₃/mmc Cr₂AlC(0001)", "family": "joints between two conductors", "design": {"substrate": "Cr2AlC", "film": "TiSi2 Cmcm", "fit": 1}, "method": "One abrupt interface between two stoichiometric slabs in vacuum, at 0 K, with the film strained to the substrate. Indices are on the axes of each space group's standard setting. Each crystal was relaxed beforehand in r²SCAN+rVV10 in VASP. The learned potential PET-MAD ranked its faces and endings, and with D3 chose the arrangement, and but for magnetic metals and some other magnets set the film's thinning and inner displacements and each slab's far face, which DFT holds as they are. r²SCAN+rVV10 in our DFT code (PAW, 480 eV, dipole correction) relaxed up to 6 Å on each side of the interface, and the same atoms of each slab alone, for up to three pairs of endings. The values are those of the pair with the highest work of separation less the cost of its two cuts, which is the potential's less what the bare slabs gain in DFT.", "check_against_measurements": {"summary": "The works were compared with published values for 30 pairs. The 6 pairs of solid elements, whose values rest on estimated surface energies, were 0.27 J/m² off (root mean square), but the 24 of a metal on a carbide, nitride or boride, mostly measured as liquid drops and then raised by 28% (the median by which the solid metals' calculated surface energies exceed their liquids' measured surface tensions), were 1.3 J/m² too high on average, and their differences hardly beat predicting none (1.15 against 1.26 J/m²). The work functions of 41 faces, nearly all of elements, were 0.31 eV off, and 0.11 eV too low on average. Works between other compounds, and the distance, are unchecked. About a fifth of the library was added after this comparison: most of its magnets, ordered alloys and semimetals, every crystal of over 24 atoms, and those with Pr, Nd or a noble gas.", "properties": {"work of separation": {"bar": "missed, with an error in a change of 1.18 J/m², against a bar of 0.45 and 1.44 for predicting no change", "least_change_taken_as_resolved": "1.45 J/m²"}, "contact potential": {"bar": "missed, with an error in a change of 0.41 eV, against a bar of 0.30 and 0.82 for predicting no change", "least_change_taken_as_resolved": "0.45 eV"}}}, "warnings": ["Cr₂AlC is taken to have no magnetic order, and so has no spin here, whether or not r²SCAN would give it a moment.", "Nothing tests how far the two crystals would react in time, or whether this interface could be grown. Other faces, endings or oxygen contents can give very different values."], "substrate": {"formula": "Cr2AlC", "space_group": "P6_3/mmc", "lattice_lengths_A": [2.824, 2.824, 12.603], "face": "(0001)", "cells_in_the_ending": 1, "outer_planes_before_relaxing": "Cr, C at 1.1 Å, Cr at 2.1 Å", "on_the_relaxed_bare_face": "each element's outermost atom lies at a depth of 0.0 Å for Cr, 1.0 Å for C and 4.2 Å for Al", "bare_work_function_eV": 4.72}, "film": {"formula": "TiSi2", "space_group": "Cmcm", "lattice_lengths_A": [3.522, 13.501, 3.563], "face": "(010)", "cells_in_the_ending": 1, "outer_planes_before_relaxing": "Si₂, Ti at 2.0 Å, Si at 2.6 Å", "on_the_relaxed_bare_face": "each element's outermost atom lies at a depth of 0.0 Å for Si and 2.1 Å for Ti", "note": "The lattice lengths are the unstrained crystal's, and the bare levels the strained film's.", "bare_work_function_eV": 5.27}, "fit": "5 cells of TiSi₂(010) on 9 of Cr₂AlC(0001), with [10-1] along [1-100], in 62.2 Å² and 132 atoms; the film is strained by +1.6% and −2.5% in the plane and +0.3% along its normal", "values": {"work_of_separation_J_per_m2": 5.26, "shortest_distance_across_A": 2.39, "contact_potential_eV": 0.55}, "standard_errors": {"work_of_separation_J_per_m2": 0.12, "contact_potential_eV": 0.51, "shortest_distance_across_A": 0.04}, "definitions": {"work_of_separation_J_per_m2": "The energy to part the interface into two relaxed slabs, with the film still strained.", "shortest_distance_across_A": "The shortest distance between an atom of the substrate and one of the film.", "contact_potential_eV": "The film's work function less the substrate's, on the bare faces that join.", "standard_errors": "Rough allowances for tied endings, a field in a slab, charge in r²SCAN's bands or a semimetal's gap on the k-mesh. They aren't statistical, and leave out the method's own error."}, "search": ["the learned potential PET-MAD, with D3's dispersion, relaxed 48 placings of 6 pairs of endings, and has a work of separation of 5.20 J/m² for this one", "Cr₂AlC ends, before relaxing and in one cell of its face, in Cr, C at 1.1 Å, Cr at 2.1 Å", "TiSi₂ ends, before relaxing and in one cell of its face, in Si₂, Ti at 2.0 Å, Si at 2.6 Å"], "other_endings": ["in the same DFT with TiSi₂ ending in Si, Ti at 0.6 Å, Si₂ at 2.6 Å, which ranks 0.09 J/m² behind: contact potential −0.47 eV and work of separation 5.03 J/m², with a bare work function of 4.25 eV for TiSi₂ and Si–Cr nearest across (its joined cell's furthest atom, of Cr, moved 0.10 Å)", "in the same DFT with TiSi₂ ending in Ti, Si at 0.6 Å, Si at 2.2 Å, Ti at 2.8 Å, which ranks 0.60 J/m² behind: contact potential −0.83 eV and work of separation 4.62 J/m², with a bare work function of 3.89 eV for TiSi₂ and Si–Cr nearest across (its joined cell's furthest atom, of Si, moved 0.63 Å)", "another pair of endings ties with the first, in this ranking or in the potential's alone, so its values could have come first"], "bonding": "shortest distance across 2.39 Å (Si–Cr, the film's atom first); contacts within 1.17 times their covalent radii and 0.7 Å of both atoms' shortest: Si–Cr 45.0 per nm² at 2.39–2.85 Å", "structure": {"cell_A": [[0.0, 4.892, 0.0], [-12.709, -2.446, 0.0], [0.0, 0.0, 38.4]], "symbols": "Al Cr C Cr Al Cr C Cr Al Cr C Cr Al Cr C Cr Al Cr C Cr Al Cr C Cr Al Cr C Cr Al Cr C Cr Al Cr C Cr Al Cr C Cr Al Cr C Cr Al Cr C Cr Al Cr C Cr Al Cr C Cr Al Cr C Cr Al Cr C Cr Al Cr C Cr Al Cr C Cr Ti Si Si Ti Si Si Ti Si Si Ti Si Si Ti Si Si Ti Si Si Ti Si Si Ti Si Si Ti Si Si Ti Si Si Ti Si Si Ti Si Si Ti Si Si Ti Si Si Ti Si Si Ti Si Si Ti Si Si Ti Si Si Ti Si Si Ti Si Si", "substrate_atoms": 72, "positions_from_the_learned_potential_A": [[-11.3, 1.64, 7.22], [-9.88, 0.82, 9.4], [-11.3, 0.0, 10.45], [-11.3, 1.63, 11.53], [-9.9, 0.82, 13.64], [-11.33, 1.62, 15.82], [-11.32, 0.0, 16.9], [-9.82, 0.8, 17.81], [-8.48, 1.64, 7.22], [-7.06, 0.82, 9.4], [-8.47, 0.0, 10.45], [-8.47, 1.63, 11.53], [-7.06, 0.82, 13.62], [-8.47, 1.65, 15.71], [-8.46, -0.01, 16.73], [-7.06, 0.81, 17.8], [-9.89, -0.81, 7.22], [-8.47, -1.63, 9.4], [-9.88, 2.45, 10.45], [-9.88, -0.81, 11.53], [-8.48, -1.62, 13.62], [-9.92, -0.83, 15.75], [-9.87, 2.46, 16.78], [-8.44, 3.26, 17.86], [-5.65, 1.64, 7.22], [-4.24, 0.82, 9.4], [-5.65, 0.0, 10.45], [-5.65, 1.63, 11.53], [-4.24, 0.82, 13.62], [-5.65, 1.64, 15.72], [-5.65, -0.01, 16.78], [-4.24, 0.81, 17.8], [-7.07, -0.81, 7.22], [-5.65, 3.26, 9.4], [-7.06, 2.45, 10.45], [-7.06, -0.81, 11.53], [-5.65, 3.26, 13.61], [-7.03, -0.84, 15.71], [-7.04, 2.46, 16.76], [-5.65, 3.25, 18.05], [-2.83, 1.64, 7.22], [-1.41, 0.82, 9.4], [-2.82, 0.0, 10.45], [-2.82, 1.63, 11.53], [-1.4, 0.82, 13.64], [-2.83, 1.65, 15.71], [-2.84, -0.01, 16.73], [-1.48, 0.81, 17.81], [-4.24, -0.81, 7.22], [-2.82, 3.26, 9.4], [-4.24, 2.45, 10.45], [-4.24, -0.81, 11.53], [-2.82, 3.27, 13.62], [-4.26, 4.06, 15.71], [-4.26, 2.46, 16.76], [-2.85, 3.26, 17.86], [-0.0, 1.64, 7.22], [-11.3, -1.63, 9.4], [-0.0, 0.0, 10.45], [-12.71, -0.81, 11.53], [-11.31, -1.64, 13.65], [-12.67, -0.82, 15.82], [-12.69, 2.45, 16.9], [-11.18, -1.63, 18.06], [-1.42, 4.08, 7.22], [-0.0, 3.26, 9.4], [-1.41, 2.45, 10.45], [-1.41, 4.08, 11.53], [-12.7, 0.81, 13.65], [-1.38, 4.07, 15.75], [-1.43, 2.46, 16.77], [-0.13, 3.26, 18.07], [-0.56, 3.23, 31.18], [-0.56, 0.79, 31.01], [-1.84, 4.46, 29.27], [-12.0, 2.01, 28.58], [-0.57, 3.23, 26.62], [-0.56, 0.79, 26.62], [-1.83, 4.46, 24.64], [-12.0, 2.01, 24.1], [-3.11, 0.79, 22.46], [-0.57, 0.78, 21.9], [-1.71, 4.45, 19.83], [-11.99, 2.01, 20.0], [-5.65, 3.23, 31.18], [-5.65, 0.79, 31.01], [-6.92, -0.43, 29.27], [-4.38, -0.44, 28.58], [-5.65, 3.23, 26.62], [-5.65, 0.79, 26.62], [-6.92, -0.44, 24.64], [-4.37, -0.44, 24.05], [-8.18, 0.79, 22.46], [-5.65, 0.78, 21.88], [-6.89, -0.44, 19.86], [-4.41, -0.44, 19.86], [-3.11, 0.79, 31.18], [-3.11, 3.24, 31.01], [-4.38, 2.01, 29.27], [-1.84, 2.01, 28.58], [-3.11, 0.79, 26.62], [-3.11, 3.24, 26.62], [-4.38, 2.01, 24.64], [-1.84, 2.01, 24.07], [-5.65, 3.23, 22.47], [-3.08, 3.24, 21.77], [-4.42, 2.01, 19.89], [-1.74, 2.02, 19.85], [-10.73, -1.66, 31.18], [-10.73, 0.79, 31.01], [-12.0, -0.43, 29.27], [-9.46, -0.44, 28.58], [-10.73, -1.66, 26.62], [-10.73, 0.79, 26.62], [-12.0, -0.44, 24.64], [-9.45, -0.43, 24.07], [-0.55, 3.23, 22.51], [-10.72, 0.79, 21.9], [-12.01, -0.43, 20.01], [-9.59, -0.45, 19.83], [-8.19, 0.79, 31.18], [-8.19, 3.24, 31.01], [-9.46, 2.01, 29.27], [-6.92, 2.01, 28.58], [-8.19, 0.79, 26.62], [-8.19, 3.24, 26.62], [-9.46, 2.01, 24.64], [-6.92, 2.01, 24.06], [-10.74, -1.66, 22.51], [-8.21, 3.23, 21.77], [-9.55, 2.02, 19.85], [-6.87, 2.01, 19.88]], "relaxed_positions_A": [[-11.3, 1.64, 7.22], [-9.88, 0.82, 9.4], [-11.3, 0.0, 10.45], [-11.3, 1.63, 11.53], [-9.9, 0.82, 13.62], [-11.33, 1.64, 15.78], [-11.3, 0.02, 16.86], [-9.82, 0.81, 17.77], [-8.48, 1.64, 7.22], [-7.06, 0.82, 9.4], [-8.47, 0.0, 10.45], [-8.47, 1.63, 11.53], [-7.05, 0.82, 13.61], [-8.47, 1.64, 15.68], [-8.46, -0.01, 16.71], [-7.07, 0.81, 17.77], [-9.89, -0.81, 7.22], [-8.47, -1.63, 9.4], [-9.88, 2.45, 10.45], [-9.88, -0.81, 11.53], [-8.48, -1.62, 13.61], [-9.91, -0.82, 15.71], [-9.86, 2.46, 16.75], [-8.46, 3.27, 17.85], [-5.65, 1.64, 7.22], [-4.24, 0.82, 9.4], [-5.65, 0.0, 10.45], [-5.65, 1.63, 11.53], [-4.24, 0.82, 13.61], [-5.65, 1.65, 15.71], [-5.65, -0.0, 16.78], [-4.22, 0.81, 17.77], [-7.07, -0.81, 7.22], [-5.65, 3.26, 9.4], [-7.06, 2.45, 10.45], [-7.06, -0.81, 11.53], [-5.65, 3.25, 13.6], [-7.04, -0.83, 15.68], [-7.05, 2.46, 16.76], [-5.65, 3.26, 18.01], [-2.83, 1.64, 7.22], [-1.41, 0.82, 9.4], [-2.82, 0.0, 10.45], [-2.82, 1.63, 11.53], [-1.39, 0.82, 13.62], [-2.83, 1.64, 15.68], [-2.84, -0.01, 16.71], [-1.47, 0.81, 17.77], [-4.24, -0.81, 7.22], [-2.82, 3.26, 9.4], [-4.24, 2.45, 10.45], [-4.24, -0.81, 11.53], [-2.82, 3.27, 13.61], [-4.26, 4.06, 15.69], [-4.24, 2.46, 16.75], [-2.84, 3.26, 17.85], [-0.0, 1.64, 7.22], [-11.3, -1.63, 9.4], [-0.0, 0.0, 10.45], [-12.71, -0.81, 11.53], [-11.31, -1.64, 13.63], [-12.68, -0.81, 15.78], [-12.7, 2.46, 16.86], [-11.2, -1.62, 18.01], [-1.42, 4.08, 7.22], [-0.0, 3.26, 9.4], [-1.41, 2.45, 10.45], [-1.41, 4.08, 11.53], [-12.69, 0.81, 13.63], [-1.38, 4.07, 15.71], [-1.43, 2.46, 16.76], [-0.09, 3.28, 18.0], [-0.57, 3.23, 31.17], [-0.56, 0.79, 30.99], [-1.84, 4.45, 29.25], [-12.0, 2.01, 28.56], [-0.57, 3.23, 26.61], [-0.57, 0.79, 26.61], [-1.84, 4.45, 24.62], [-12.0, 2.01, 24.08], [-3.12, 0.78, 22.42], [-0.57, 0.79, 21.9], [-1.7, 4.44, 19.79], [-11.97, 2.02, 19.97], [-5.65, 3.23, 31.17], [-5.65, 0.79, 30.99], [-6.92, -0.44, 29.25], [-4.38, -0.44, 28.56], [-5.65, 3.23, 26.61], [-5.65, 0.79, 26.61], [-6.92, -0.44, 24.62], [-4.37, -0.44, 24.03], [-8.18, 0.78, 22.42], [-5.65, 0.78, 21.88], [-6.88, -0.44, 19.82], [-4.41, -0.44, 19.83], [-3.11, 0.79, 31.17], [-3.11, 3.23, 30.99], [-4.38, 2.01, 29.25], [-1.84, 2.01, 28.56], [-3.11, 0.78, 26.61], [-3.11, 3.23, 26.61], [-4.38, 2.01, 24.62], [-1.85, 2.01, 24.04], [-5.65, 3.23, 22.45], [-3.1, 3.23, 21.75], [-4.41, 2.0, 19.85], [-1.78, 1.99, 19.82], [-10.73, -1.66, 31.17], [-10.73, 0.79, 30.99], [-12.0, -0.44, 29.25], [-9.46, -0.44, 28.56], [-10.73, -1.66, 26.61], [-10.73, 0.79, 26.61], [-12.0, -0.44, 24.62], [-9.45, -0.44, 24.04], [-0.55, 3.23, 22.48], [-10.72, 0.78, 21.9], [-12.04, -0.43, 19.97], [-9.6, -0.45, 19.79], [-8.19, 0.79, 31.17], [-8.19, 3.23, 30.99], [-9.46, 2.01, 29.25], [-6.92, 2.01, 28.56], [-8.19, 0.78, 26.61], [-8.19, 3.23, 26.61], [-9.46, 2.01, 24.62], [-6.92, 2.01, 24.03], [-10.74, -1.66, 22.47], [-8.2, 3.23, 21.75], [-9.51, 2.0, 19.82], [-6.88, 2.0, 19.85]], "largest_force_eV_per_A": 0.07}, "run_times": ["structure search with the learned potential PET-MAD and D3 (132 atoms): 178 s on 16 vCPUs (AMD EPYC).", "r²SCAN+rVV10 relaxation of a slab in our DFT code, 7 runs (60 to 132 atoms): 113 to 421 s each on 16 vCPUs (Intel Xeon).", "r²SCAN+rVV10 single point of a slab in our DFT code, 7 runs (60 to 132 atoms): 66 to 581 s each on 16 vCPUs (Intel Xeon)."]}